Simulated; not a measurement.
{"formula": "ScCoNi", "space_group": "Imma", "property": "optical response and colour of a metal", "method": {"name": "r²SCAN", "program": "dft", "known_error": "In our tests on 21 metals, its reflectance near 633 nm missed the measured one by 4 percentage points in the median, but by 19 to 28 in copper, TiN and AuAl₂, and in an earlier test by 38 in VN."}, "notes": ["The spectrum is that of independent particles, without local fields or spin–orbit coupling. The free electrons' damping isn't calculated, but taken as 0.1 eV. The transitions between bands are smeared by 0.1 eV, and their lifetimes, which would smooth peaks and dips, are left out.", "A reflectance is a flat surface's at normal incidence, and the colour is that of its mirror reflection in daylight. They and ε are means over polarisations. The film is free-standing and has that mean ε, and the sunlight is AM1.5G. The sphere is far smaller than the wavelength, and a value for a range is a mean over photon energy.", "These are the figures of the magnetic order that is given, and can change much with that order. The plasma energy and colour can be far off if the moments are false.", "The lowest plasmon is taken as the first energy at which ε₁ rises through zero with an ε₂ under 2, or under 5 if that zero is sharp. The strongest peak of energy loss can lie far higher. Over 8 eV ε₁ often grazes zero, so the plasmon can be many eV wide, and another zero could have counted. Its energy hasn't been tested against measurement.", "The remaining notes are on the crystal's structure and ground state.", "r²SCAN puts the magnetic metals Cr, Fe and Co too low in energy beside many of their compounds, so one that has been made can seem unstable, most of all where that element is among its competing phases.", "r²SCAN can give a metal moments that are too large, or that the real one lacks, and can choose the wrong order."], "values": {"unscreened_plasma_energy_of_free_electrons_eV": 3.44, "least_unscreened_plasma_energy_over_polarisations_eV": 3.27, "polarisation_of_plasmon_and_onset": "none, as they are those of the mean ε", "lowest_plasmon_eV": 10.13, "interband_onset_eV": null, "reflectance_percent": {"450 nm": 55, "550 nm": 63, "633 nm": 63, "650 nm": 64}, "permittivity_at_633_nm": {"ε1": -7.1, "ε2": 26}, "interband_ε2": {"0.5 eV": 58, "0.75 eV": 64, "1 eV": 48, "1.25 eV": 42, "1.5 eV": 36, "2 eV": 25, "3 eV": 14, "5 eV": 8.1}, "plasmonic_quality_−ε1/ε2_at_633_nm": 0.27, "colour_CIELAB": {"L*": 83, "a*": -1, "b*": 6, "C*": 7}, "sunlight_absorbed_by_an_opaque_piece_percent": 37, "daylight_through_a_10_nm_film_percent": 20, "width_of_hyperbolic_range_eV": 0.0, "absorption_of_a_small_sphere_in_water_um2_per_um3": {"400 to 700 nm": 15, "700 to 1350 nm": 3.8}, "mean_interband_ε2_from_800_to_2500_nm": 49}, "structure": {"cell": {"a": 4.716, "b": 4.872, "c": 7.058}, "sites": [["Sc", "4e", 0, 0.25, 0.6223], ["Co", "4c", 0.25, 0.25, 0.25], ["Ni", "4a", 0, 0, 0]], "relaxed_in": "r²SCAN", "starting_structure": "a calculated one from the Alexandria database"}, "ground_state": {"method": "r²SCAN", "program": "dft", "energy_above_hull_meV_per_atom": 35, "magnetic_order": "ferromagnetic"}, "notes_on_the_results": {"notes": ["The free electrons' plasma energy is 3.44 eV (3.6 along a, 3.5 along b and 3.3 along c). The mean ε₁ first rises through zero at 0.52 eV, but with an ε₂ of 66 that is too damped to count as a plasmon. The lowest zero that is sharp, or has little loss, is the plasmon at 10.13 eV.", "The mean ε₂ of the transitions between bands is already over 1 at 0.3 eV, the lowest energy that is looked at, so no onset is given. A clear window, in which it stays under 1 just above the plasmon, is looked for only where the plasmon lies under 5 eV.", "At 633 nm, depending on the polarisation, it reflects 60% along a, 66% along b and 65% along c, a contrast of 5 points by the unrounded values.", "The absorption of a small sphere of it in water has no strong, clear peak between 0.5 and 5 eV, but rises to 66 μm² per μm³ by 5 eV. The sphere's plasmon needs ε₁ near −3.5 and a small ε₂.", "From 0.82 eV to 1.22 eV, ε₁ is negative for one polarisation and positive for another, and that is the widest of several such stretches. But to count as hyperbolic it has to be larger in size than ε₂ in both, and no such range is 0.05 eV wide. Within that stretch it comes nearest at 1.08 eV, where ε is −11 + 40i along a, 6.5 + 49i along b and 3.6 + 49i along c."]}, "run_times": {"this_property": ["r²SCAN single point with independent-particle optics (6 atoms, 1,152 k-points, 288-point k-mesh for the optics, 106 bands, k·p interpolation between the k-points, spin-polarised): 2.8 min on 4 vCPUs (Intel Xeon)."]}}